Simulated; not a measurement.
{"formula": "Sr2Cu2GaAlO7", "space_group": "Ima2", "property": "refractive index and optical absorption", "method": {"name": "r²SCAN by independent particles, moved to HSE06's gap, without excitons, local fields, phonons or spin–orbit coupling", "program": "dft", "known_error": "We have no test on magnets, and in our tests on 54 other crystals with direct gaps over 1.2 eV, it missed the refractive index measured below the gap by 3% on average."}, "notes": ["The onsets share the error of HSE06's gap. In our tests on nine magnetic oxides of copper, HSE06's gap was always wider than the measured one, by 1.4 eV on average.", "Coordinates of k are in the reciprocal axes of the conventional cell.", "The remaining notes are on the crystal's structure and ground state.", "r²SCAN can choose the wrong magnetic order, or give one to a crystal that really has none."], "caution": "Some of these results are doubtful; see the notes after them.", "structure": {"cell": {"a": 22.822, "b": 5.346, "c": 5.256}, "sites": [["Sr", "8c", 0.1494, 0.0139, 0], ["Cu", "8c", 0.059, 0.501, 0.009], ["Ga", "4b", 0.25, 0.5693, 0.9582], ["Al", "4a", 0, 0, 0.0088], ["O", "4b", 0.25, 0.6076, 0.601], ["O", "8c", 0.0539, 0.1789, 0.1878], ["O", "8c", 0.0546, 0.6776, 0.3321], ["O", "8c", 0.1741, 0.0321, 0.52]], "relaxed_in": "r²SCAN", "starting_structure": "a calculated one from the Alexandria database"}, "values": {"refractive_index_at_long_wavelengths": 2.02, "electronic_permittivity": 4.06, "refractive_index_at_589_nm": 2.11, "refractive_index_at_589_nm_by_polarisation": {"along a": 1.86, "along b": 2.23, "along c": 2.22}, "birefringence_at_long_wavelengths": 0.266, "birefringence_at_589_nm": 0.366, "abbe_number": 12, "onset_of_direct_absorption_at_1_per_μm_eV": 3.6, "onset_above_band_gap_eV": 0.01, "onset_of_direct_absorption_at_10_per_μm_eV": 3.63, "direct_absorption_at_589_nm_per_μm": 0, "efficiency_of_an_ideal_solar_cell_0.5_μm_thick_by_direct_absorption_percent": 0.9}, "ground_state": {"method": "r²SCAN", "program": "dft", "energy_above_hull_meV_per_atom": 78, "magnetic_order": "antiferromagnetic"}, "notes_on_the_results": {"notes": ["Every transition is moved up by 2.22 eV, which makes the least direct gap 3.60 eV, as in HSE06. That is also its band gap, to within 0.02 eV.", "The transition across r²SCAN's least direct gap, at the zone-boundary point k = (0, 0.5, 0.5), is weak: its Kane energy 2|p|²/m is 0.02 eV, as a mean over polarisations (0.05 along a, 0.00 along b and 0.00 along c). That is summed over the 2 transitions within about 0.03 eV of the lowest. No transition at that point up to 3.0 eV higher has a mean Kane energy of 1 eV. But absorption is strong just above that gap, so the transition across the least direct gap doesn't describe the edge.", "Up to 11 eV, the mean ε₂, smoothed by 0.1 eV, has peaks of 8.5 at 3.8 eV, 2.2 at 4.6 eV and 2.7 at 8.0 eV.", "The shift exceeds the gap that it corrects, so the strength of the absorption near the edge is uncertain. Where that absorption is strong, the index is uncertain too, even at long wavelengths. In a magnet one shift for all transitions is crude, and those within an ion's own shell, which colour many such crystals, are missing.", "The remaining notes are on the crystal's structure and ground state.", "Without a U, the gap in r²SCAN of a compound with moments on an open d shell can be several times too narrow."]}, "run_times": {"this_property": ["HSE06 single point with band energies (26 atoms, 25 k-points, bands at 6 k-points, spin-polarised): 1.8 min on 16 vCPUs (AMD EPYC).", "r²SCAN single point with independent-particle optics (26 atoms, 147 k-points, 208 bands, k·p interpolation between the k-points, spin-polarised): 3.0 min on 16 vCPUs (AMD EPYC).", "r²SCAN single point with independent-particle optics (26 atoms, 147 k-points, 1 k-point for the optics, 53 empty bands, spin-polarised): 2.4 min on 16 vCPUs (AMD EPYC).", "Together these used 1.9 vCPU-hours."]}}